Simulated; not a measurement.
{"fragment": "Al(acac)", "formula": "AlC5H7O2", "abbreviations": {"acac": "acetylacetonate, C5H7O2"}, "face": "Pt(111)", "about": "Part of a network of reactions for the thermal atomic layer deposition of Pt on itself. The slab was cut from the crystal at rev-vdW-DF2's lattice (a = 3.954 Å), and is 6.8 Å thick, with its lowest 50% of atoms held. In rev-vdW-DF2's tests of this slab with Cl, CO and an adatom, a finer k-mesh than the energies' moved an energy of adsorption by up to 0.02 eV (1.5%), a wider cell (where the site was the same) by 0.03 eV (1.7%), and more held layers by 0.04 eV (2.7%), where the percentages are of those energies' mean size.", "method": "Plane-wave PAW DFT. rev-vdW-DF2 made the structures and vibrations, from starts that learned potentials proposed, and r²SCAN+rVV10, optB88-vdW and RPBE are single points on those structures. optB88-vdW is close kin to rev-vdW-DF2, so their agreement shows little, and RPBE has no dispersion, so it binds large fragments too weakly. A star marks what is adsorbed. Each fragment is alone in its cell on a clean face, where a film that grows is crowded and rough. Energies are electronic, with no zero-point energy unless they say so. The slab is Pt76, with its lowest 38 atoms held, in a cell of 1.29 nm² by 27.5 Å, with a dipole correction. Its k-mesh is 2×2 shifted for structures and 3×3 shifted for energies, which are extrapolated from a Gaussian smearing of 0.2 eV. Each energy had a search for lower electronic states. rev-vdW-DF2's also tested for a magnet, and the other methods have spin only where it found one. Free molecules and solids were relaxed in rev-vdW-DF2 too, in cells and meshes of their own, and each method has one cutoff for them and the slab. Atoms count as bonded within 1.22 times the sum of their covalent radii plus 0.1 Å, and hollows of different stacking aren't told apart. Wavenumbers are with the slab held still, so by the reduced mass the stretch of a bond to one of its atoms is too low, by up to about half where that atom is much the lighter.", "search": "The learned potential PET-MAD relaxed 112 starts, which were made by docking it at random sites. It then tried 96 changes to the lowest. Another learned potential relaxed 144 more starts. DFT relaxed 5 of the proposed structures.", "known_errors": ["Against 9 binding energies of H, O and small molecules on Ru, Rh and Ir, derived from measurements, the mean absolute error was 0.33 eV (29% of the mean size) in rev-vdW-DF2, 0.49 (43%) in r²SCAN+rVV10, 0.33 (29%) in optB88-vdW and 0.29 (25%) in RPBE. In rev-vdW-DF2, all of them were too strong. RPBE's error is mostly that of NH₃ and two alkanes, which it binds too weakly or not at all. In rev-vdW-DF2, 7 differences between them of over 0.2 eV (0.61 on average) were 25% off, and 100% had the right sign. So rev-vdW-DF2 missed our pass mark (0.2 eV and 25%, with differences under 50% off and 85% right in sign). Trends between faces are barely tested. No measured case had a halogen, a precursor or a large ligand, or was on Mo or a compound.", "In all 26 whole reactions that were checked against tabulated enthalpies (of metal halides, carbonyls and RuO₄), all four methods put the way from the gaseous precursor to the film too far uphill, by a mean 1.6 to 1.9 eV a molecule (47% to 57% of the mean size). Their spread doesn't show this error, and how it's shared among the steps is unknown.", "A random 75 early fragments were searched again, about three times as hard and from another seed. In rev-vdW-DF2 that found a state over 0.1 eV lower (3% of a mean formation energy) in 6 of them, by at most 0.8 eV. The larger ones among them had had about 50 to 65 starts on PET-MAD, where later ones have 112."], "formation_energy_eV": {"reaction": "Al(solid) + 5 CH4(g) + 2 H2O(g) → Al(acac)* + 8.5 H2(g)", "rev-vdW-DF2": 1.1, "r²SCAN+rVV10": 1.44, "optB88-vdW": 0.74, "RPBE": 2.99, "range": "2.25 eV, 144% of their mean size (0.70 eV without RPBE)", "signs": "agree"}, "in_rev-vdW-DF2": {"bonded": "Al to 3 Pt", "bonds_to_the_slab_Å": {"Al1–Pt(s)": [2.41, 2.46, 2.73]}, "own_bonds_Å": {"C2–C6": 1.49, "Al1–O7": 1.82, "C6–O7": 1.3, "C6–C8": 1.4, "C8–C10": 1.4, "C10–C11": 1.49, "Al1–O15": 1.81, "C10–O15": 1.3}, "bader_charge_e": 1.41, "bader_charges_e": {"Al1": 2.29, "C2": 0.02, "C6": 0.72, "O7": -1.29, "C8": -0.04, "C10": 0.71, "C11": 0.02, "O15": -1.3}, "work_function_eV": {"clean": 5.95, "with_it": 4.61}, "d_band_centre_of_the_bonded_atoms_when_clean_eV": -2.18, "largest_move_of_a_slab_atom_Å": 0.13, "wavenumbers_cm-1": "10 32 39 48 87 119 130 148 163 186 242 269 369 396 411 536 551 622 637 702 789 932 935 1001 1007 1012 1017 1168 1286 1332 1345 1350 1407 1411 1425 1427 1510 1524 2923 2924 2999 3000 3059 3059 3122", "structure_Å": "Al1 0.00 0.00 1.94; C2 -2.97 -1.31 4.33; H3 -2.56 -2.25 4.71; H4 -3.60 -0.83 5.08; H5 -3.58 -1.56 3.44; C6 -1.86 -0.42 3.87; O7 -0.96 -1.00 3.13; C8 -1.81 0.94 4.19; H9 -2.62 1.36 4.80; C10 -0.75 1.78 3.83; C11 -0.69 3.21 4.24; H12 -1.46 3.47 4.98; H13 -0.84 3.83 3.34; H14 0.31 3.45 4.63; O15 0.25 1.38 3.10; Pt(s) -1.52 0.11 0.01; Pt(s) 1.15 -1.05 0.11; Pt(s) 0.79 1.78 0.03"}, "run_times": ["a search for a fragment's poses with the learned potential PET-MAD (91 atoms): 974 s on 16 vCPUs (Intel Xeon).", "relaxations with a learned potential, and not DFT (91 atoms): 28 s on one shared H100.", "rev-vdW-DF2 relaxation of a slab, 6 runs (76 to 91 atoms): 85 to 770 s each on 16 vCPUs (AMD EPYC, Intel Xeon).", "rev-vdW-DF2 single point on a slab, with a search for lower electronic states, 3 runs (76 to 91 atoms): 122 to 1,345 s each on 16 vCPUs (Intel Xeon).", "r²SCAN+rVV10 single point on a slab, with a search for lower electronic states, 2 runs (76 to 91 atoms): 477 to 543 s each on 16 vCPUs (AMD EPYC, Intel Xeon).", "optB88-vdW single point on a slab, with a search for lower electronic states, 2 runs (76 to 91 atoms): 119 to 224 s each on 16 vCPUs (AMD EPYC, Intel Xeon).", "RPBE single point on a slab, with a search for lower electronic states, 2 runs (76 to 91 atoms): 143 to 178 s each on 16 vCPUs (Intel Xeon).", "rev-vdW-DF2 force constants of an adsorbate by finite differences in the DFT code, 3 runs (91 atoms): 896 to 2,150 s each on 16 vCPUs (AMD EPYC, Intel Xeon)."]}